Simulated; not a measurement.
{"formula": "Cs3ZnCl5", "space_group": "I4/mcm", "property": "infrared spectrum", "method": {"name": "r²SCAN+rVV10, from the harmonic vibrations at Γ and the Born charges, with the response to a field in r²SCAN", "program": "dft", "known_error": "In our tests of r²SCAN on 200 measured infrared and Raman lines of 41 crystals, half of the frequencies were within 1.6% and nine in ten within 7%, soft ones worst, but no intensity was compared with a measurement."}, "notes": ["By symmetry, the optical modes are 3A1g + 2B1g + 4B2g + 6Eg, seen in Raman spectra alone; 5A2u + 8Eu, seen in infrared spectra alone; and 2A1u + 3A2g + 3B1u + B2u, seen in neither.", "Only a few kinds of bond are examined in naming a mode's motion, so it may also stretch others.", "The lines are at their harmonic, transverse frequencies. Stability away from Γ wasn't calculated. Intensities are areas, averaged over directions and for a mole of the formula as it's written. A relative one has the largest as 100, and is null where symmetry forbids the line. Brackets give the direction of the field that is absorbed. Only the main shares of the kinetic energy are given.", "The remaining notes are on the crystal's structure and ground state.", "The gap of a halide in r²SCAN+rVV10 is typically 25 to 35% too narrow, by our tests."], "structure": {"cell": {"a": 9.095, "c": 14.392}, "sites": [["Cs", "4a", 0, 0, 0.25], ["Cs", "8h", 0.161, 0.661, 0], ["Zn", "4b", 0, 0.5, 0.25], ["Cl", "4c", 0, 0, 0], ["Cl", "16l", 0.1423, 0.6423, 0.342]], "relaxed_in": "r²SCAN+rVV10", "starting_structure": "a measured one from the Crystallography Open Database"}, "values": {"infrared_active_lines": 13, "strongest_line_cm-1": 291, "its_intensity_km_per_mol": 235, "total_intensity_km_per_mol": 836, "highest_polar_longitudinal_frequency_cm-1": 310, "lines": [{"frequency_cm-1": 26, "symmetry": "Eg", "relative_intensity": null, "raman_active": true, "kinetic_energy": "Cs 52%, Cl 30%, Zn 18%"}, {"frequency_cm-1": 43, "symmetry": "Eu (⊥ c)", "relative_intensity": 0, "raman_active": false, "kinetic_energy": "Cs 61%, Cl 35%"}, {"frequency_cm-1": 44, "symmetry": "Eg", "relative_intensity": null, "raman_active": true, "kinetic_energy": "Cs 97%"}, {"frequency_cm-1": 47, "symmetry": "Eu (⊥ c)", "relative_intensity": 4, "raman_active": false, "kinetic_energy": "Cs 96%"}, {"frequency_cm-1": 48, "symmetry": "A2g", "relative_intensity": null, "raman_active": false, "kinetic_energy": "Cs 100%"}, {"frequency_cm-1": 49, "symmetry": "B2g", "relative_intensity": null, "raman_active": true, "kinetic_energy": "Cs 50%, Cl 29%, Zn 21%"}, {"frequency_cm-1": 50, "symmetry": "A2u (∥ c)", "relative_intensity": 0, "raman_active": false, "kinetic_energy": "Cs 82%"}, {"frequency_cm-1": 52, "symmetry": "B1u", "relative_intensity": null, "raman_active": false, "kinetic_energy": "Cs 92%"}, {"frequency_cm-1": 58, "symmetry": "B1g", "relative_intensity": null, "raman_active": true, "kinetic_energy": "Cs 98%"}, {"frequency_cm-1": 65, "symmetry": "A2g", "relative_intensity": null, "raman_active": false, "kinetic_energy": "Cl 81%, Cs 19%", "motion": "turns ZnCl₄ groups"}, {"frequency_cm-1": 67, "symmetry": "A1g", "relative_intensity": null, "raman_active": true, "kinetic_energy": "Cs 98%"}, {"frequency_cm-1": 69, "symmetry": "B2u", "relative_intensity": null, "raman_active": false, "kinetic_energy": "Cl 100%", "motion": "turns ZnCl₄ groups"}, {"frequency_cm-1": 72, "symmetry": "Eu (⊥ c)", "relative_intensity": 6, "raman_active": false, "kinetic_energy": "Cl 71%, Cs 16%"}, {"frequency_cm-1": 80, "symmetry": "A2g", "relative_intensity": null, "raman_active": false, "kinetic_energy": "Cs 81%, Cl 19%"}, {"frequency_cm-1": 81, "symmetry": "Eg", "relative_intensity": null, "raman_active": true, "kinetic_energy": "Cs 49%, Cl 35%, Zn 16%"}, {"frequency_cm-1": 83, "symmetry": "Eu (⊥ c)", "relative_intensity": 34, "raman_active": false, "kinetic_energy": "Cs 46%, Cl 43%"}, {"frequency_cm-1": 85, "symmetry": "A2u (∥ c)", "relative_intensity": 29, "raman_active": false, "kinetic_energy": "Cl 89%"}, {"frequency_cm-1": 85, "symmetry": "A1u", "relative_intensity": null, "raman_active": false, "kinetic_energy": "Cl 100%"}, {"frequency_cm-1": 88, "symmetry": "Eg", "relative_intensity": null, "raman_active": true, "kinetic_energy": "Cl 90%", "motion": "turns ZnCl₄ groups"}, {"frequency_cm-1": 90, "symmetry": "A2u (∥ c)", "relative_intensity": 21, "raman_active": false, "kinetic_energy": "Cs 43%, Cl 42%", "motion": "shifts ZnCl₄ groups"}, {"frequency_cm-1": 99, "symmetry": "B2g", "relative_intensity": null, "raman_active": true, "kinetic_energy": "Cs 50%, Cl 30%, Zn 19%"}, {"frequency_cm-1": 105, "symmetry": "B1g", "relative_intensity": null, "raman_active": true, "kinetic_energy": "Cl 98%", "motion": "bends ZnCl₄ groups"}, {"frequency_cm-1": 111, "symmetry": "B1u", "relative_intensity": null, "raman_active": false, "kinetic_energy": "Cl 92%", "motion": "bends ZnCl₄ groups"}, {"frequency_cm-1": 119, "symmetry": "A1u", "relative_intensity": null, "raman_active": false, "kinetic_energy": "Cl 100%", "motion": "bends ZnCl₄ groups"}, {"frequency_cm-1": 122, "symmetry": "Eu (⊥ c)", "relative_intensity": 30, "raman_active": false, "kinetic_energy": "Cl 82%, Zn 18%", "motion": "bends ZnCl₄ groups"}, {"frequency_cm-1": 127, "symmetry": "Eu (⊥ c)", "relative_intensity": 58, "raman_active": false, "kinetic_energy": "Cl 82%, Cs 16%"}, {"frequency_cm-1": 128, "symmetry": "A2u (∥ c)", "relative_intensity": 16, "raman_active": false, "kinetic_energy": "Cl 64%, Zn 34%", "motion": "bends ZnCl₄ groups"}, {"frequency_cm-1": 131, "symmetry": "A1g", "relative_intensity": null, "raman_active": true, "kinetic_energy": "Cl 99%", "motion": "bends ZnCl₄ groups"}, {"frequency_cm-1": 132, "symmetry": "Eg", "relative_intensity": null, "raman_active": true, "kinetic_energy": "Cl 78%, Zn 21%", "motion": "bends ZnCl₄ groups"}, {"frequency_cm-1": 135, "symmetry": "Eu (⊥ c)", "relative_intensity": 0, "raman_active": false, "kinetic_energy": "Cl 89%"}, {"frequency_cm-1": 140, "symmetry": "B2g", "relative_intensity": null, "raman_active": true, "kinetic_energy": "Cl 74%, Zn 26%", "motion": "bends ZnCl₄ groups"}, {"frequency_cm-1": 291, "symmetry": "Eu (⊥ c)", "relative_intensity": 100, "raman_active": false, "kinetic_energy": "Cl 68%, Zn 31%", "motion": "stretches Zn–Cl antisymmetrically"}, {"frequency_cm-1": 292, "symmetry": "Eg", "relative_intensity": null, "raman_active": true, "kinetic_energy": "Cl 66%, Zn 34%", "motion": "stretches Zn–Cl antisymmetrically"}, {"frequency_cm-1": 292, "symmetry": "A1g", "relative_intensity": null, "raman_active": true, "kinetic_energy": "Cl 100%", "motion": "stretches Zn–Cl symmetrically"}, {"frequency_cm-1": 293, "symmetry": "B1u", "relative_intensity": null, "raman_active": false, "kinetic_energy": "Cl 100%", "motion": "stretches Zn–Cl symmetrically"}, {"frequency_cm-1": 294, "symmetry": "A2u (∥ c)", "relative_intensity": 57, "raman_active": false, "kinetic_energy": "Cl 66%, Zn 34%", "motion": "stretches Zn–Cl antisymmetrically"}, {"frequency_cm-1": 296, "symmetry": "B2g", "relative_intensity": null, "raman_active": true, "kinetic_energy": "Cl 67%, Zn 33%", "motion": "stretches Zn–Cl antisymmetrically"}]}, "ground_state": {"method": "r²SCAN+rVV10", "program": "dft", "energy_above_hull_meV_per_atom": 0, "magnetic_order": "none"}, "notes_on_the_results": {"notes": ["The Born charges, as means over directions and each element's atoms, are 1.30 for Cs, 1.84 for Zn and −1.15 for Cl. A line's dipole needn't follow from the mean Born charges, since their principal values run from −1.54 to −0.89 for Cl."]}, "run_times": {"this_property": ["r²SCAN+rVV10 finite-difference Γ-point phonons with their ground state (18 atoms, 16 k-points): 52 s on 16 vCPUs (AMD EPYC).", "r²SCAN DFPT permittivity and Born charges with their ground state (18 atoms, 16 k-points, further k-points of its own for the field's response): 32 s on 16 vCPUs (AMD EPYC).", "Together these used 22 vCPU-minutes."]}}